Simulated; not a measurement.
{"series": "Short-range repulsion between Ca and another atom", "what_changes": "the other atom's element", "about": "These values are gathered from the members' own records, and the series may have further members that aren't given here. A pair of members is compared in the methods that have both. The methods disagree on it if two put it in opposite orders, each by more than any stated margin, and it's otherwise too close to tell if one is within that margin. Signs are counted likewise. A percentage is null where the mean size is within the margin. Agreement between methods doesn't show that they're right.", "quantities": [{"quantity": "the closest approach at 10 eV, in Å", "methods_and_checks": [{"for": ["H", "He", "Li", "Be", "B", "C", "N", "O", "F", "Ne", "Na", "Mg", "Al", "Si", "P", "S", "Cl", "Ar", "K", "Ca", "Sc", "Ti", "V", "Cr", "Mn", "Fe", "Co", "Ni", "Cu", "Zn", "Ga", "Ge", "As", "Se", "Br", "Kr", "Rb", "Sr", "Y", "Zr", "Nb", "Mo", "Ru", "Rh", "Pd", "Ag", "Cd", "In", "Sn", "Sb", "Te", "I", "Xe", "Cs", "Ba", "La", "Lu", "Hf", "Ta", "W", "Re", "Os", "Ir", "Pt", "Au", "Hg", "Tl", "Pb", "Bi"], "about": "All-electron calculations in PySCF, spin-unrestricted, with scalar relativity (spin-free X2C), Gaussian nuclei, density fitting and no spin–orbit coupling. The basis is Dyall's uncontracted all-electron triple-zeta one, to which we added even-tempered diffuse functions, and d and f functions in its gaps. It has no counterpoise correction. Of the functionals, r²SCAN is the main one, and only ωB97M-V has a term for dispersion. At each distance r²SCAN searched the spins and the numbers of filled σ, π, δ and φ orbitals, in the like double-zeta basis, with real orbitals and the symmetry C2v. It moved one electron at a time, tried the neighbouring distances' configurations and orbitals, and tried opposite spins on the two atoms. The other methods ranked up to twelve of its configurations within 2 eV of its lowest, in that basis. Its own lowest few and each of theirs were then run in the triple-zeta basis, where each method gives its lowest. They all start from r²SCAN's orbitals, so they can miss a state that it puts higher or lacks, as where Hartree–Fock would part the two spins further, or slide into another of the same symmetry. No solution's stability was tested, so one may be a saddle point, and too high. For each free atom, up to eight within 2 eV were run in every method. A d-block atom was also run from every high-spin filling of its s and d orbitals, and of their hybrids. Under about 100 eV, Hartree–Fock then made a like search of its own for the pair, and gives the lower of its two results. MP2 and CCSD(T) weren't run on that search's states. The turning point of a head-on collision with that energy in the centre-of-mass frame, by interpolating each method's energies. MP2 and CCSD(T) freeze the inner shells of heavy pairs. Hartree–Fock has no correlation, so it's also tallied apart. Pairs of noble gases missed our check against 26 curves of 14 pairs, which were fitted to the scattering of fast beams between 1954 and 1974, and mostly come from one review (Leonas, Sov. Phys. Usp. 15, 266 (1973)). At the middles of those curves, from 0.4 to 78 eV, r²SCAN's closest approach is off by a mean 5.4% (the mark was 5%, the signed mean is +3.7% and the worst 13%), CCSD(T)'s by 5.4% and the ZBL formula's by 9.7%. In its changes between pairs, of a mean 0.61 Å, r²SCAN is off by 21% (the mark was a third), with the right sign in 219 of the 222 over 0.1 Å. Other pairs are unchecked."}, {"for": ["Tc"], "about": "All-electron calculations in PySCF, spin-unrestricted, with scalar relativity (spin-free X2C), Gaussian nuclei, density fitting and no spin–orbit coupling. The basis is Dyall's uncontracted all-electron triple-zeta one, to which we added even-tempered diffuse functions, and d and f functions in its gaps. It has no counterpoise correction. Of the functionals, r²SCAN is the main one, and only ωB97M-V has a term for dispersion. At each distance r²SCAN searched the spins and the numbers of filled σ, π, δ and φ orbitals, in the like double-zeta basis, with real orbitals and the symmetry C2v. It moved one electron at a time, tried the neighbouring distances' configurations and orbitals, and tried opposite spins on the two atoms. The other methods ranked up to twelve of its configurations within 2 eV of its lowest, in that basis. Its own lowest few and each of theirs were then run in the triple-zeta basis, where each method gives its lowest. They all start from r²SCAN's orbitals, so they can miss a state that it puts higher or lacks, as where Hartree–Fock would part the two spins further, or slide into another of the same symmetry. No solution's stability was tested, so one may be a saddle point, and too high. For each free atom, up to eight within 2 eV were run in every method. A d-block atom was also run from every high-spin filling of its s and d orbitals, and of their hybrids. Under about 100 eV, Hartree–Fock then made a like search of its own for the pair, and gives the lower of its two results. MP2 and CCSD(T) weren't run on that search's states. Since r²SCAN doesn't keep Tc's d⁵s², every method, with MP2 and CCSD(T), was also run under about 15 eV from the free atoms' Hartree–Fock orbitals, with Tc in that state and any spins opposed, and gives its lowest result. The turning point of a head-on collision with that energy in the centre-of-mass frame, by interpolating each method's energies. MP2 and CCSD(T) freeze the inner shells of heavy pairs. Hartree–Fock has no correlation, so it's also tallied apart. Pairs of noble gases missed our check against 26 curves of 14 pairs, which were fitted to the scattering of fast beams between 1954 and 1974, and mostly come from one review (Leonas, Sov. Phys. Usp. 15, 266 (1973)). At the middles of those curves, from 0.4 to 78 eV, r²SCAN's closest approach is off by a mean 5.4% (the mark was 5%, the signed mean is +3.7% and the worst 13%), CCSD(T)'s by 5.4% and the ZBL formula's by 9.7%. In its changes between pairs, of a mean 0.61 Å, r²SCAN is off by 21% (the mark was a third), with the right sign in 219 of the 222 over 0.1 Å. Other pairs are unchecked."}], "members": [{"member": "H", "r²SCAN": 0.925, "LDA": 0.917, "PBE0": 0.933, "ωB97M-V": 0.939, "Hartree–Fock": 0.978, "MP2": 0.952, "CCSD(T)": 0.949}, {"member": "He", "r²SCAN": 1.164, "LDA": 1.145, "PBE0": 1.164, "ωB97M-V": 1.168, "Hartree–Fock": 1.191, "MP2": 1.175, "CCSD(T)": 1.175}, {"member": "Li", "r²SCAN": 1.251, "LDA": 1.234, "PBE0": 1.262, "ωB97M-V": 1.267, "Hartree–Fock": 1.31, "MP2": 1.291, "CCSD(T)": 1.28}, {"member": "Be", "r²SCAN": 1.268, "LDA": 1.252, "PBE0": 1.286, "ωB97M-V": 1.306, "Hartree–Fock": 1.337, "MP2": 1.332, "CCSD(T)": 1.332}, {"member": "B", "r²SCAN": 1.218, "LDA": 1.194, "PBE0": 1.23, "ωB97M-V": 1.241, "Hartree–Fock": 1.326, "MP2": 1.257, "CCSD(T)": 1.267}, {"member": "C", "r²SCAN": 1.146, "LDA": 1.12, "PBE0": 1.152, "ωB97M-V": 1.16, "Hartree–Fock": 1.256, "MP2": 1.169, "CCSD(T)": 1.181}, {"member": "N", "r²SCAN": 1.145, "LDA": 1.117, "PBE0": 1.149, "ωB97M-V": 1.158, "Hartree–Fock": 1.259, "MP2": 1.168, "CCSD(T)": 1.179}, {"member": "O", "r²SCAN": 1.133, "LDA": 1.106, "PBE0": 1.137, "ωB97M-V": 1.142, "Hartree–Fock": 1.214, "MP2": 1.146, "CCSD(T)": 1.156}, {"member": "F", "r²SCAN": 1.199, "LDA": 1.177, "PBE0": 1.202, "ωB97M-V": 1.209, "Hartree–Fock": 1.246, "MP2": 1.21, "CCSD(T)": 1.217}, {"member": "Ne", "r²SCAN": 1.406, "LDA": 1.384, "PBE0": 1.408, "ωB97M-V": 1.413, "Hartree–Fock": 1.434, "MP2": 1.417, "CCSD(T)": 1.418}, {"member": "Na", "r²SCAN": 1.519, "LDA": 1.499, "PBE0": 1.528, "ωB97M-V": 1.538, "Hartree–Fock": 1.567, "MP2": 1.546, "CCSD(T)": 1.541}, {"member": "Mg", "r²SCAN": 1.579, "LDA": 1.569, "PBE0": 1.6, "ωB97M-V": 1.625, "Hartree–Fock": 1.658, "MP2": 1.652, "CCSD(T)": 1.642}, {"member": "Al", "r²SCAN": 1.548, "LDA": 1.531, "PBE0": 1.566, "ωB97M-V": 1.579, "Hartree–Fock": 1.625, "MP2": 1.596, "CCSD(T)": 1.597}, {"member": "Si", "r²SCAN": 1.486, "LDA": 1.463, "PBE0": 1.499, "ωB97M-V": 1.505, "Hartree–Fock": 1.602, "MP2": 1.517, "CCSD(T)": 1.525}, {"member": "P", "r²SCAN": 1.487, "LDA": 1.457, "PBE0": 1.497, "ωB97M-V": 1.504, "Hartree–Fock": 1.595, "MP2": 1.52, "CCSD(T)": 1.526}, {"member": "S", "r²SCAN": 1.484, "LDA": 1.458, "PBE0": 1.494, "ωB97M-V": 1.504, "Hartree–Fock": 1.574, "MP2": 1.504, "CCSD(T)": 1.517}, {"member": "Cl", "r²SCAN": 1.513, "LDA": 1.489, "PBE0": 1.519, "ωB97M-V": 1.531, "Hartree–Fock": 1.578, "MP2": 1.53, "CCSD(T)": 1.539}, {"member": "Ar", "r²SCAN": 1.662, "LDA": 1.63, "PBE0": 1.665, "ωB97M-V": 1.675, "Hartree–Fock": 1.72, "MP2": 1.677, "CCSD(T)": 1.682}, {"member": "K", "r²SCAN": 1.699, "LDA": 1.662, "PBE0": 1.71, "ωB97M-V": 1.724, "Hartree–Fock": 1.791, "MP2": 1.738, "CCSD(T)": 1.741}, {"member": "Ca", "r²SCAN": 1.65, "LDA": 1.618, "PBE0": 1.671, "ωB97M-V": 1.698, "Hartree–Fock": 1.796, "MP2": 1.726, "CCSD(T)": 1.728}, {"member": "Sc", "r²SCAN": 1.549, "LDA": 1.516, "PBE0": 1.569, "ωB97M-V": 1.595, "Hartree–Fock": 1.688, "MP2": 1.603, "CCSD(T)": 1.618}, {"member": "Ti", "r²SCAN": 1.493, "LDA": 1.448, "PBE0": 1.505, "ωB97M-V": 1.529, "Hartree–Fock": 1.643, "MP2": 1.52, "CCSD(T)": 1.547}, {"member": "V", "r²SCAN": 1.457, "LDA": 1.412, "PBE0": 1.47, "ωB97M-V": 1.482, "Hartree–Fock": 1.603, "MP2": 1.461, "CCSD(T)": 1.496}, {"member": "Cr", "r²SCAN": 1.446, "LDA": 1.392, "PBE0": 1.464, "ωB97M-V": 1.467, "Hartree–Fock": 1.62, "MP2": 1.441, "CCSD(T)": 1.482}, {"member": "Mn", "r²SCAN": 1.409, "LDA": 1.354, "PBE0": 1.434, "ωB97M-V": 1.452, "Hartree–Fock": 1.68, "MP2": 1.393, "CCSD(T)": 1.471}, {"member": "Fe", "r²SCAN": 1.345, "LDA": 1.295, "PBE0": 1.37, "ωB97M-V": 1.386, "Hartree–Fock": 1.595, "MP2": 1.28, "CCSD(T)": 1.394}, {"member": "Co", "r²SCAN": 1.31, "LDA": 1.272, "PBE0": 1.332, "ωB97M-V": 1.348, "Hartree–Fock": 1.569, "MP2": 1.266, "CCSD(T)": 1.346}, {"member": "Ni", "r²SCAN": 1.322, "LDA": 1.292, "PBE0": 1.339, "ωB97M-V": 1.351, "Hartree–Fock": 1.532, "MP2": 1.298, "CCSD(T)": 1.345}, {"member": "Cu", "r²SCAN": 1.42, "LDA": 1.401, "PBE0": 1.444, "ωB97M-V": 1.454, "Hartree–Fock": 1.528, "MP2": 1.438, "CCSD(T)": 1.455}, {"member": "Zn", "r²SCAN": 1.575, "LDA": 1.562, "PBE0": 1.606, "ωB97M-V": 1.623, "Hartree–Fock": 1.678, "MP2": 1.633, "CCSD(T)": 1.643}, {"member": "Ga", "r²SCAN": 1.591, "LDA": 1.572, "PBE0": 1.613, "ωB97M-V": 1.625, "Hartree–Fock": 1.669, "MP2": 1.632, "CCSD(T)": 1.64}, {"member": "Ge", "r²SCAN": 1.564, "LDA": 1.539, "PBE0": 1.581, "ωB97M-V": 1.59, "Hartree–Fock": 1.678, "MP2": 1.595, "CCSD(T)": 1.607}, {"member": "As", "r²SCAN": 1.581, "LDA": 1.552, "PBE0": 1.594, "ωB97M-V": 1.604, "Hartree–Fock": 1.687, "MP2": 1.614, "CCSD(T)": 1.621}, {"member": "Se", "r²SCAN": 1.589, "LDA": 1.563, "PBE0": 1.598, "ωB97M-V": 1.61, "Hartree–Fock": 1.675, "MP2": 1.607, "CCSD(T)": 1.619}, {"member": "Br", "r²SCAN": 1.625, "LDA": 1.601, "PBE0": 1.631, "ωB97M-V": 1.644, "Hartree–Fock": 1.689, "MP2": 1.64, "CCSD(T)": 1.651}, {"member": "Kr", "r²SCAN": 1.77, "LDA": 1.736, "PBE0": 1.773, "ωB97M-V": 1.782, "Hartree–Fock": 1.833, "MP2": 1.784, "CCSD(T)": 1.792}, {"member": "Rb", "r²SCAN": 1.808, "LDA": 1.771, "PBE0": 1.817, "ωB97M-V": 1.831, "Hartree–Fock": 1.9, "MP2": 1.851, "CCSD(T)": 1.854}, {"member": "Sr", "r²SCAN": 1.78, "LDA": 1.752, "PBE0": 1.798, "ωB97M-V": 1.827, "Hartree–Fock": 1.909, "MP2": 1.849, "CCSD(T)": 1.856}, {"member": "Y", "r²SCAN": 1.684, "LDA": 1.656, "PBE0": 1.698, "ωB97M-V": 1.727, "Hartree–Fock": 1.8, "MP2": 1.735, "CCSD(T)": 1.746}, {"member": "Zr", "r²SCAN": 1.621, "LDA": 1.582, "PBE0": 1.626, "ωB97M-V": 1.647, "Hartree–Fock": 1.735, "MP2": 1.643, "CCSD(T)": 1.664}, {"member": "Nb", "r²SCAN": 1.582, "LDA": 1.539, "PBE0": 1.586, "ωB97M-V": 1.595, "Hartree–Fock": 1.699, "MP2": 1.584, "CCSD(T)": 1.605}, {"member": "Mo", "r²SCAN": 1.555, "LDA": 1.509, "PBE0": 1.56, "ωB97M-V": 1.564, "Hartree–Fock": 1.723, "MP2": 1.554, "CCSD(T)": 1.579}, {"member": "Tc", "r²SCAN": 1.492, "LDA": 1.453, "PBE0": 1.498, "ωB97M-V": 1.51, "Hartree–Fock": 1.655, "MP2": 1.49, "CCSD(T)": 1.525}, {"member": "Ru", "r²SCAN": 1.443, "LDA": 1.407, "PBE0": 1.452, "ωB97M-V": 1.458, "Hartree–Fock": 1.587, "MP2": 1.427, "CCSD(T)": 1.464}, {"member": "Rh", "r²SCAN": 1.431, "LDA": 1.402, "PBE0": 1.44, "ωB97M-V": 1.449, "Hartree–Fock": 1.543, "MP2": 1.423, "CCSD(T)": 1.452}, {"member": "Pd", "r²SCAN": 1.474, "LDA": 1.453, "PBE0": 1.489, "ωB97M-V": 1.507, "Hartree–Fock": 1.555, "MP2": 1.481, "CCSD(T)": 1.499}, {"member": "Ag", "r²SCAN": 1.593, "LDA": 1.567, "PBE0": 1.609, "ωB97M-V": 1.621, "Hartree–Fock": 1.68, "MP2": 1.604, "CCSD(T)": 1.619}, {"member": "Cd", "r²SCAN": 1.738, "LDA": 1.716, "PBE0": 1.757, "ωB97M-V": 1.771, "Hartree–Fock": 1.81, "MP2": 1.767, "CCSD(T)": 1.78}, {"member": "In", "r²SCAN": 1.742, "LDA": 1.72, "PBE0": 1.757, "ωB97M-V": 1.772, "Hartree–Fock": 1.81, "MP2": 1.769, "CCSD(T)": 1.78}, {"member": "Sn", "r²SCAN": 1.73, "LDA": 1.701, "PBE0": 1.744, "ωB97M-V": 1.752, "Hartree–Fock": 1.831, "MP2": 1.756, "CCSD(T)": 1.768}, {"member": "Sb", "r²SCAN": 1.741, "LDA": 1.707, "PBE0": 1.751, "ωB97M-V": 1.762, "Hartree–Fock": 1.843, "MP2": 1.768, "CCSD(T)": 1.777}, {"member": "Te", "r²SCAN": 1.744, "LDA": 1.712, "PBE0": 1.75, "ωB97M-V": 1.762, "Hartree–Fock": 1.828, "MP2": 1.757, "CCSD(T)": 1.769}, {"member": "I", "r²SCAN": 1.781, "LDA": 1.753, "PBE0": 1.786, "ωB97M-V": 1.8, "Hartree–Fock": 1.849, "MP2": 1.795, "CCSD(T)": 1.808}, {"member": "Xe", "r²SCAN": 1.913, "LDA": 1.875, "PBE0": 1.916, "ωB97M-V": 1.925, "Hartree–Fock": 1.985, "MP2": 1.924, "CCSD(T)": 1.935}, {"member": "Cs", "r²SCAN": 1.922, "LDA": 1.884, "PBE0": 1.93, "ωB97M-V": 1.945, "Hartree–Fock": 2.032, "MP2": 1.958, "CCSD(T)": 1.963}, {"member": "Ba", "r²SCAN": 1.861, "LDA": 1.835, "PBE0": 1.877, "ωB97M-V": 1.904, "Hartree–Fock": 1.989, "MP2": 1.925, "CCSD(T)": 1.928}, {"member": "La", "r²SCAN": 1.767, "LDA": 1.73, "PBE0": 1.781, "ωB97M-V": 1.801, "Hartree–Fock": 1.902, "MP2": 1.819, "CCSD(T)": 1.832}, {"member": "Lu", "r²SCAN": 1.673, "LDA": 1.647, "PBE0": 1.7, "ωB97M-V": 1.722, "Hartree–Fock": 1.796, "MP2": 1.706, "CCSD(T)": 1.733}, {"member": "Hf", "r²SCAN": 1.639, "LDA": 1.607, "PBE0": 1.657, "ωB97M-V": 1.678, "Hartree–Fock": 1.753, "MP2": 1.664, "CCSD(T)": 1.689}, {"member": "Ta", "r²SCAN": 1.605, "LDA": 1.568, "PBE0": 1.616, "ωB97M-V": 1.637, "Hartree–Fock": 1.712, "MP2": 1.612, "CCSD(T)": 1.642}, {"member": "W", "r²SCAN": 1.58, "LDA": 1.537, "PBE0": 1.59, "ωB97M-V": 1.596, "Hartree–Fock": 1.74, "MP2": 1.576, "CCSD(T)": 1.602}, {"member": "Re", "r²SCAN": 1.55, "LDA": 1.513, "PBE0": 1.565, "ωB97M-V": 1.585, "Hartree–Fock": 1.713, "MP2": 1.573, "CCSD(T)": 1.605}, {"member": "Os", "r²SCAN": 1.498, "LDA": 1.462, "PBE0": 1.507, "ωB97M-V": 1.524, "Hartree–Fock": 1.636, "MP2": 1.502, "CCSD(T)": 1.535}, {"member": "Ir", "r²SCAN": 1.476, "LDA": 1.448, "PBE0": 1.485, "ωB97M-V": 1.498, "Hartree–Fock": 1.584, "MP2": 1.481, "CCSD(T)": 1.507}, {"member": "Pt", "r²SCAN": 1.5, "LDA": 1.475, "PBE0": 1.512, "ωB97M-V": 1.524, "Hartree–Fock": 1.594, "MP2": 1.506, "CCSD(T)": 1.528}, {"member": "Au", "r²SCAN": 1.602, "LDA": 1.58, "PBE0": 1.618, "ωB97M-V": 1.633, "Hartree–Fock": 1.688, "MP2": 1.622, "CCSD(T)": 1.638}, {"member": "Hg", "r²SCAN": 1.766, "LDA": 1.745, "PBE0": 1.784, "ωB97M-V": 1.799, "Hartree–Fock": 1.836, "MP2": 1.8, "CCSD(T)": 1.815}, {"member": "Tl", "r²SCAN": 1.781, "LDA": 1.759, "PBE0": 1.796, "ωB97M-V": 1.81, "Hartree–Fock": 1.847, "MP2": 1.806, "CCSD(T)": 1.82}, {"member": "Pb", "r²SCAN": 1.79, "LDA": 1.758, "PBE0": 1.802, "ωB97M-V": 1.81, "Hartree–Fock": 1.88, "MP2": 1.814, "CCSD(T)": 1.826}, {"member": "Bi", "r²SCAN": 1.803, "LDA": 1.766, "PBE0": 1.81, "ωB97M-V": 1.82, "Hartree–Fock": 1.901, "MP2": 1.825, "CCSD(T)": 1.835}], "agreement": {"margin": 0.005, "all methods but Hartree–Fock": {"on_each_member's_sign": {"agree": 70, "disagree": 0}, "on_each_pair's_order": {"agree": 2274, "disagree": 75, "too_close_to_tell": 66}}, "all methods": {"on_each_member's_sign": {"agree": 70, "disagree": 0}, "on_each_pair's_order": {"agree": 2129, "disagree": 217, "too_close_to_tell": 69}}, "LDA against r²SCAN": {"on_each_member's_sign": {"agree": 70, "disagree": 0}, "on_each_pair's_order": {"agree": 2336, "disagree": 11, "too_close_to_tell": 68}, "mean_difference": -0.0296, "mean_absolute_difference_as_percent_of_the_mean_size": 1.9, "mean_absolute_difference_in_changes_between_members_as_percent_of_their_mean_size": 4.8}, "PBE0 against r²SCAN": {"on_each_member's_sign": {"agree": 70, "disagree": 0}, "on_each_pair's_order": {"agree": 2354, "disagree": 7, "too_close_to_tell": 54}, "mean_difference": 0.0124, "mean_absolute_difference_as_percent_of_the_mean_size": 0.8, "mean_absolute_difference_in_changes_between_members_as_percent_of_their_mean_size": 3.4}, "ωB97M-V against r²SCAN": {"on_each_member's_sign": {"agree": 70, "disagree": 0}, "on_each_pair's_order": {"agree": 2336, "disagree": 10, "too_close_to_tell": 69}, "mean_difference": 0.0257, "mean_absolute_difference_as_percent_of_the_mean_size": 1.7, "mean_absolute_difference_in_changes_between_members_as_percent_of_their_mean_size": 5.7}, "MP2 against r²SCAN": {"on_each_member's_sign": {"agree": 70, "disagree": 0}, "on_each_pair's_order": {"agree": 2308, "disagree": 48, "too_close_to_tell": 59}, "mean_difference": 0.0214, "mean_absolute_difference_as_percent_of_the_mean_size": 1.7, "mean_absolute_difference_in_changes_between_members_as_percent_of_their_mean_size": 11.7}, "CCSD(T) against r²SCAN": {"on_each_member's_sign": {"agree": 70, "disagree": 0}, "on_each_pair's_order": {"agree": 2313, "disagree": 27, "too_close_to_tell": 75}, "mean_difference": 0.0386, "mean_absolute_difference_as_percent_of_the_mean_size": 2.5, "mean_absolute_difference_in_changes_between_members_as_percent_of_their_mean_size": 7.7}, "Hartree–Fock against r²SCAN": {"on_each_member's_sign": {"agree": 70, "disagree": 0}, "on_each_pair's_order": {"agree": 2189, "disagree": 144, "too_close_to_tell": 82}, "mean_difference": 0.108, "mean_absolute_difference_as_percent_of_the_mean_size": 7.0, "mean_absolute_difference_in_changes_between_members_as_percent_of_their_mean_size": 22.1}}}, {"quantity": "the closest approach at 100 eV, in Å", "methods_and_checks": [{"for": ["H", "He", "Li", "Be", "B", "C", "N", "O", "F", "Ne", "Na", "Mg", "Al", "Si", "P", "S", "Cl", "Ar", "K", "Ca", "Sc", "Ti", "V", "Cr", "Mn", "Fe", "Co", "Ni", "Cu", "Zn", "Ga", "Ge", "As", "Se", "Br", "Kr", "Rb", "Sr", "Y", "Zr", "Nb", "Mo", "Ru", "Rh", "Pd", "Ag", "Cd", "In", "Sn", "Sb", "Te", "I", "Xe", "Cs", "Ba", "La", "Lu", "Hf", "Ta", "W", "Re", "Os", "Ir", "Pt", "Au", "Hg", "Tl", "Pb", "Bi"], "about": "All-electron calculations in PySCF, spin-unrestricted, with scalar relativity (spin-free X2C), Gaussian nuclei, density fitting and no spin–orbit coupling. The basis is Dyall's uncontracted all-electron triple-zeta one, to which we added even-tempered diffuse functions, and d and f functions in its gaps. It has no counterpoise correction. Of the functionals, r²SCAN is the main one, and only ωB97M-V has a term for dispersion. At each distance r²SCAN searched the spins and the numbers of filled σ, π, δ and φ orbitals, in the like double-zeta basis, with real orbitals and the symmetry C2v. It moved one electron at a time, tried the neighbouring distances' configurations and orbitals, and tried opposite spins on the two atoms. The other methods ranked up to twelve of its configurations within 2 eV of its lowest, in that basis. Its own lowest few and each of theirs were then run in the triple-zeta basis, where each method gives its lowest. They all start from r²SCAN's orbitals, so they can miss a state that it puts higher or lacks, as where Hartree–Fock would part the two spins further, or slide into another of the same symmetry. No solution's stability was tested, so one may be a saddle point, and too high. For each free atom, up to eight within 2 eV were run in every method. A d-block atom was also run from every high-spin filling of its s and d orbitals, and of their hybrids. Under about 100 eV, Hartree–Fock then made a like search of its own for the pair, and gives the lower of its two results. MP2 and CCSD(T) weren't run on that search's states. The turning point of a head-on collision with that energy in the centre-of-mass frame, by interpolating each method's energies. MP2 and CCSD(T) freeze the inner shells of heavy pairs. Hartree–Fock has no correlation, so it's also tallied apart. Pairs of noble gases missed our check against 26 curves of 14 pairs, which were fitted to the scattering of fast beams between 1954 and 1974, and mostly come from one review (Leonas, Sov. Phys. Usp. 15, 266 (1973)). At the middles of those curves, from 0.4 to 78 eV, r²SCAN's closest approach is off by a mean 5.4% (the mark was 5%, the signed mean is +3.7% and the worst 13%), CCSD(T)'s by 5.4% and the ZBL formula's by 9.7%. In its changes between pairs, of a mean 0.61 Å, r²SCAN is off by 21% (the mark was a third), with the right sign in 219 of the 222 over 0.1 Å. Other pairs are unchecked."}, {"for": ["Tc"], "about": "All-electron calculations in PySCF, spin-unrestricted, with scalar relativity (spin-free X2C), Gaussian nuclei, density fitting and no spin–orbit coupling. The basis is Dyall's uncontracted all-electron triple-zeta one, to which we added even-tempered diffuse functions, and d and f functions in its gaps. It has no counterpoise correction. Of the functionals, r²SCAN is the main one, and only ωB97M-V has a term for dispersion. At each distance r²SCAN searched the spins and the numbers of filled σ, π, δ and φ orbitals, in the like double-zeta basis, with real orbitals and the symmetry C2v. It moved one electron at a time, tried the neighbouring distances' configurations and orbitals, and tried opposite spins on the two atoms. The other methods ranked up to twelve of its configurations within 2 eV of its lowest, in that basis. Its own lowest few and each of theirs were then run in the triple-zeta basis, where each method gives its lowest. They all start from r²SCAN's orbitals, so they can miss a state that it puts higher or lacks, as where Hartree–Fock would part the two spins further, or slide into another of the same symmetry. No solution's stability was tested, so one may be a saddle point, and too high. For each free atom, up to eight within 2 eV were run in every method. A d-block atom was also run from every high-spin filling of its s and d orbitals, and of their hybrids. Under about 100 eV, Hartree–Fock then made a like search of its own for the pair, and gives the lower of its two results. MP2 and CCSD(T) weren't run on that search's states. Since r²SCAN doesn't keep Tc's d⁵s², every method, with MP2 and CCSD(T), was also run under about 15 eV from the free atoms' Hartree–Fock orbitals, with Tc in that state and any spins opposed, and gives its lowest result. The turning point of a head-on collision with that energy in the centre-of-mass frame, by interpolating each method's energies. MP2 and CCSD(T) freeze the inner shells of heavy pairs. Hartree–Fock has no correlation, so it's also tallied apart. Pairs of noble gases missed our check against 26 curves of 14 pairs, which were fitted to the scattering of fast beams between 1954 and 1974, and mostly come from one review (Leonas, Sov. Phys. Usp. 15, 266 (1973)). At the middles of those curves, from 0.4 to 78 eV, r²SCAN's closest approach is off by a mean 5.4% (the mark was 5%, the signed mean is +3.7% and the worst 13%), CCSD(T)'s by 5.4% and the ZBL formula's by 9.7%. In its changes between pairs, of a mean 0.61 Å, r²SCAN is off by 21% (the mark was a third), with the right sign in 219 of the 222 over 0.1 Å. Other pairs are unchecked."}], "members": [{"member": "H", "r²SCAN": 0.443, "LDA": 0.442, "PBE0": 0.444, "ωB97M-V": 0.444, "Hartree–Fock": 0.447, "MP2": 0.445, "CCSD(T)": 0.445}, {"member": "He", "r²SCAN": 0.557, "LDA": 0.555, "PBE0": 0.557, "ωB97M-V": 0.557, "Hartree–Fock": 0.56, "MP2": 0.558, "CCSD(T)": 0.558}, {"member": "Li", "r²SCAN": 0.641, "LDA": 0.637, "PBE0": 0.642, "ωB97M-V": 0.643, "Hartree–Fock": 0.649, "MP2": 0.644, "CCSD(T)": 0.644}, {"member": "Be", "r²SCAN": 0.701, "LDA": 0.696, "PBE0": 0.702, "ωB97M-V": 0.704, "Hartree–Fock": 0.71, "MP2": 0.705, "CCSD(T)": 0.706}, {"member": "B", "r²SCAN": 0.723, "LDA": 0.719, "PBE0": 0.724, "ωB97M-V": 0.725, "Hartree–Fock": 0.732, "MP2": 0.726, "CCSD(T)": 0.727}, {"member": "C", "r²SCAN": 0.727, "LDA": 0.722, "PBE0": 0.727, "ωB97M-V": 0.728, "Hartree–Fock": 0.735, "MP2": 0.729, "CCSD(T)": 0.73}, {"member": "N", "r²SCAN": 0.736, "LDA": 0.731, "PBE0": 0.736, "ωB97M-V": 0.737, "Hartree–Fock": 0.742, "MP2": 0.738, "CCSD(T)": 0.738}, {"member": "O", "r²SCAN": 0.744, "LDA": 0.739, "PBE0": 0.744, "ωB97M-V": 0.745, "Hartree–Fock": 0.751, "MP2": 0.747, "CCSD(T)": 0.747}, {"member": "F", "r²SCAN": 0.765, "LDA": 0.76, "PBE0": 0.765, "ωB97M-V": 0.766, "Hartree–Fock": 0.77, "MP2": 0.766, "CCSD(T)": 0.767}, {"member": "Ne", "r²SCAN": 0.815, "LDA": 0.81, "PBE0": 0.815, "ωB97M-V": 0.816, "Hartree–Fock": 0.82, "MP2": 0.817, "CCSD(T)": 0.817}, {"member": "Na", "r²SCAN": 0.862, "LDA": 0.856, "PBE0": 0.863, "ωB97M-V": 0.864, "Hartree–Fock": 0.872, "MP2": 0.866, "CCSD(T)": 0.865}, {"member": "Mg", "r²SCAN": 0.91, "LDA": 0.904, "PBE0": 0.911, "ωB97M-V": 0.913, "Hartree–Fock": 0.921, "MP2": 0.915, "CCSD(T)": 0.914}, {"member": "Al", "r²SCAN": 0.937, "LDA": 0.932, "PBE0": 0.939, "ωB97M-V": 0.941, "Hartree–Fock": 0.949, "MP2": 0.942, "CCSD(T)": 0.942}, {"member": "Si", "r²SCAN": 0.948, "LDA": 0.942, "PBE0": 0.948, "ωB97M-V": 0.95, "Hartree–Fock": 0.96, "MP2": 0.951, "CCSD(T)": 0.951}, {"member": "P", "r²SCAN": 0.951, "LDA": 0.945, "PBE0": 0.952, "ωB97M-V": 0.954, "Hartree–Fock": 0.966, "MP2": 0.954, "CCSD(T)": 0.955}, {"member": "S", "r²SCAN": 0.952, "LDA": 0.946, "PBE0": 0.953, "ωB97M-V": 0.955, "Hartree–Fock": 0.966, "MP2": 0.954, "CCSD(T)": 0.956}, {"member": "Cl", "r²SCAN": 0.959, "LDA": 0.952, "PBE0": 0.96, "ωB97M-V": 0.963, "Hartree–Fock": 0.973, "MP2": 0.962, "CCSD(T)": 0.964}, {"member": "Ar", "r²SCAN": 0.979, "LDA": 0.972, "PBE0": 0.981, "ωB97M-V": 0.983, "Hartree–Fock": 0.995, "MP2": 0.983, "CCSD(T)": 0.985}, {"member": "K", "r²SCAN": 0.981, "LDA": 0.972, "PBE0": 0.982, "ωB97M-V": 0.985, "Hartree–Fock": 1.001, "MP2": 0.985, "CCSD(T)": 0.987}, {"member": "Ca", "r²SCAN": 0.973, "LDA": 0.964, "PBE0": 0.975, "ωB97M-V": 0.979, "Hartree–Fock": 0.996, "MP2": 0.978, "CCSD(T)": 0.982}, {"member": "Sc", "r²SCAN": 0.956, "LDA": 0.948, "PBE0": 0.958, "ωB97M-V": 0.962, "Hartree–Fock": 0.979, "MP2": 0.96, "CCSD(T)": 0.965}, {"member": "Ti", "r²SCAN": 0.942, "LDA": 0.932, "PBE0": 0.943, "ωB97M-V": 0.946, "Hartree–Fock": 0.963, "MP2": 0.943, "CCSD(T)": 0.949}, {"member": "V", "r²SCAN": 0.929, "LDA": 0.92, "PBE0": 0.93, "ωB97M-V": 0.931, "Hartree–Fock": 0.95, "MP2": 0.928, "CCSD(T)": 0.934}, {"member": "Cr", "r²SCAN": 0.92, "LDA": 0.911, "PBE0": 0.921, "ωB97M-V": 0.922, "Hartree–Fock": 0.94, "MP2": 0.917, "CCSD(T)": 0.924}, {"member": "Mn", "r²SCAN": 0.907, "LDA": 0.898, "PBE0": 0.909, "ωB97M-V": 0.911, "Hartree–Fock": 0.931, "MP2": 0.905, "CCSD(T)": 0.913}, {"member": "Fe", "r²SCAN": 0.892, "LDA": 0.884, "PBE0": 0.894, "ωB97M-V": 0.896, "Hartree–Fock": 0.914, "MP2": 0.889, "CCSD(T)": 0.897}, {"member": "Co", "r²SCAN": 0.891, "LDA": 0.885, "PBE0": 0.893, "ωB97M-V": 0.895, "Hartree–Fock": 0.908, "MP2": 0.89, "CCSD(T)": 0.895}, {"member": "Ni", "r²SCAN": 0.901, "LDA": 0.896, "PBE0": 0.902, "ωB97M-V": 0.904, "Hartree–Fock": 0.915, "MP2": 0.901, "CCSD(T)": 0.904}, {"member": "Cu", "r²SCAN": 0.928, "LDA": 0.924, "PBE0": 0.93, "ωB97M-V": 0.931, "Hartree–Fock": 0.937, "MP2": 0.932, "CCSD(T)": 0.932}, {"member": "Zn", "r²SCAN": 0.965, "LDA": 0.962, "PBE0": 0.967, "ωB97M-V": 0.969, "Hartree–Fock": 0.976, "MP2": 0.969, "CCSD(T)": 0.971}, {"member": "Ga", "r²SCAN": 0.993, "LDA": 0.989, "PBE0": 0.996, "ωB97M-V": 0.998, "Hartree–Fock": 1.006, "MP2": 0.997, "CCSD(T)": 1.0}, {"member": "Ge", "r²SCAN": 1.012, "LDA": 1.006, "PBE0": 1.014, "ωB97M-V": 1.016, "Hartree–Fock": 1.028, "MP2": 1.015, "CCSD(T)": 1.018}, {"member": "As", "r²SCAN": 1.029, "LDA": 1.022, "PBE0": 1.03, "ωB97M-V": 1.032, "Hartree–Fock": 1.044, "MP2": 1.032, "CCSD(T)": 1.035}, {"member": "Se", "r²SCAN": 1.041, "LDA": 1.035, "PBE0": 1.043, "ωB97M-V": 1.045, "Hartree–Fock": 1.056, "MP2": 1.044, "CCSD(T)": 1.047}, {"member": "Br", "r²SCAN": 1.058, "LDA": 1.052, "PBE0": 1.06, "ωB97M-V": 1.063, "Hartree–Fock": 1.074, "MP2": 1.062, "CCSD(T)": 1.064}, {"member": "Kr", "r²SCAN": 1.087, "LDA": 1.079, "PBE0": 1.088, "ωB97M-V": 1.091, "Hartree–Fock": 1.103, "MP2": 1.091, "CCSD(T)": 1.093}, {"member": "Rb", "r²SCAN": 1.094, "LDA": 1.086, "PBE0": 1.096, "ωB97M-V": 1.099, "Hartree–Fock": 1.112, "MP2": 1.1, "CCSD(T)": 1.102}, {"member": "Sr", "r²SCAN": 1.091, "LDA": 1.084, "PBE0": 1.092, "ωB97M-V": 1.097, "Hartree–Fock": 1.109, "MP2": 1.097, "CCSD(T)": 1.1}, {"member": "Y", "r²SCAN": 1.076, "LDA": 1.07, "PBE0": 1.078, "ωB97M-V": 1.081, "Hartree–Fock": 1.094, "MP2": 1.081, "CCSD(T)": 1.084}, {"member": "Zr", "r²SCAN": 1.063, "LDA": 1.056, "PBE0": 1.064, "ωB97M-V": 1.067, "Hartree–Fock": 1.081, "MP2": 1.065, "CCSD(T)": 1.07}, {"member": "Nb", "r²SCAN": 1.051, "LDA": 1.043, "PBE0": 1.051, "ωB97M-V": 1.053, "Hartree–Fock": 1.069, "MP2": 1.051, "CCSD(T)": 1.055}, {"member": "Mo", "r²SCAN": 1.041, "LDA": 1.033, "PBE0": 1.041, "ωB97M-V": 1.043, "Hartree–Fock": 1.06, "MP2": 1.041, "CCSD(T)": 1.045}, {"member": "Tc", "r²SCAN": 1.026, "LDA": 1.018, "PBE0": 1.026, "ωB97M-V": 1.028, "Hartree–Fock": 1.045, "MP2": 1.026, "CCSD(T)": 1.031}, {"member": "Ru", "r²SCAN": 1.014, "LDA": 1.007, "PBE0": 1.015, "ωB97M-V": 1.017, "Hartree–Fock": 1.031, "MP2": 1.013, "CCSD(T)": 1.018}, {"member": "Rh", "r²SCAN": 1.015, "LDA": 1.009, "PBE0": 1.016, "ωB97M-V": 1.018, "Hartree–Fock": 1.029, "MP2": 1.015, "CCSD(T)": 1.019}, {"member": "Pd", "r²SCAN": 1.027, "LDA": 1.022, "PBE0": 1.028, "ωB97M-V": 1.031, "Hartree–Fock": 1.037, "MP2": 1.029, "CCSD(T)": 1.031}, {"member": "Ag", "r²SCAN": 1.052, "LDA": 1.047, "PBE0": 1.053, "ωB97M-V": 1.055, "Hartree–Fock": 1.063, "MP2": 1.054, "CCSD(T)": 1.056}, {"member": "Cd", "r²SCAN": 1.082, "LDA": 1.077, "PBE0": 1.083, "ωB97M-V": 1.085, "Hartree–Fock": 1.093, "MP2": 1.085, "CCSD(T)": 1.087}, {"member": "In", "r²SCAN": 1.106, "LDA": 1.1, "PBE0": 1.107, "ωB97M-V": 1.11, "Hartree–Fock": 1.119, "MP2": 1.109, "CCSD(T)": 1.111}, {"member": "Sn", "r²SCAN": 1.126, "LDA": 1.119, "PBE0": 1.126, "ωB97M-V": 1.129, "Hartree–Fock": 1.141, "MP2": 1.128, "CCSD(T)": 1.131}, {"member": "Sb", "r²SCAN": 1.141, "LDA": 1.133, "PBE0": 1.142, "ωB97M-V": 1.144, "Hartree–Fock": 1.158, "MP2": 1.145, "CCSD(T)": 1.147}, {"member": "Te", "r²SCAN": 1.153, "LDA": 1.145, "PBE0": 1.154, "ωB97M-V": 1.157, "Hartree–Fock": 1.169, "MP2": 1.157, "CCSD(T)": 1.159}, {"member": "I", "r²SCAN": 1.167, "LDA": 1.159, "PBE0": 1.168, "ωB97M-V": 1.172, "Hartree–Fock": 1.184, "MP2": 1.171, "CCSD(T)": 1.174}, {"member": "Xe", "r²SCAN": 1.187, "LDA": 1.179, "PBE0": 1.189, "ωB97M-V": 1.192, "Hartree–Fock": 1.206, "MP2": 1.193, "CCSD(T)": 1.195}, {"member": "Cs", "r²SCAN": 1.184, "LDA": 1.175, "PBE0": 1.185, "ωB97M-V": 1.189, "Hartree–Fock": 1.206, "MP2": 1.191, "CCSD(T)": 1.193}, {"member": "Ba", "r²SCAN": 1.167, "LDA": 1.16, "PBE0": 1.17, "ωB97M-V": 1.174, "Hartree–Fock": 1.192, "MP2": 1.178, "CCSD(T)": 1.18}, {"member": "La", "r²SCAN": 1.142, "LDA": 1.133, "PBE0": 1.145, "ωB97M-V": 1.148, "Hartree–Fock": 1.171, "MP2": 1.151, "CCSD(T)": 1.156}, {"member": "Lu", "r²SCAN": 1.074, "LDA": 1.069, "PBE0": 1.079, "ωB97M-V": 1.081, "Hartree–Fock": 1.098, "MP2": 1.07, "CCSD(T)": 1.081}, {"member": "Hf", "r²SCAN": 1.078, "LDA": 1.071, "PBE0": 1.081, "ωB97M-V": 1.083, "Hartree–Fock": 1.098, "MP2": 1.076, "CCSD(T)": 1.084}, {"member": "Ta", "r²SCAN": 1.076, "LDA": 1.069, "PBE0": 1.078, "ωB97M-V": 1.081, "Hartree–Fock": 1.096, "MP2": 1.074, "CCSD(T)": 1.081}, {"member": "W", "r²SCAN": 1.074, "LDA": 1.066, "PBE0": 1.076, "ωB97M-V": 1.077, "Hartree–Fock": 1.095, "MP2": 1.071, "CCSD(T)": 1.077}, {"member": "Re", "r²SCAN": 1.07, "LDA": 1.063, "PBE0": 1.071, "ωB97M-V": 1.074, "Hartree–Fock": 1.09, "MP2": 1.074, "CCSD(T)": 1.079}, {"member": "Os", "r²SCAN": 1.062, "LDA": 1.055, "PBE0": 1.063, "ωB97M-V": 1.066, "Hartree–Fock": 1.08, "MP2": 1.064, "CCSD(T)": 1.069}, {"member": "Ir", "r²SCAN": 1.065, "LDA": 1.058, "PBE0": 1.066, "ωB97M-V": 1.068, "Hartree–Fock": 1.079, "MP2": 1.067, "CCSD(T)": 1.071}, {"member": "Pt", "r²SCAN": 1.075, "LDA": 1.069, "PBE0": 1.076, "ωB97M-V": 1.078, "Hartree–Fock": 1.088, "MP2": 1.077, "CCSD(T)": 1.081}, {"member": "Au", "r²SCAN": 1.099, "LDA": 1.093, "PBE0": 1.1, "ωB97M-V": 1.102, "Hartree–Fock": 1.11, "MP2": 1.102, "CCSD(T)": 1.105}, {"member": "Hg", "r²SCAN": 1.128, "LDA": 1.123, "PBE0": 1.129, "ωB97M-V": 1.131, "Hartree–Fock": 1.139, "MP2": 1.133, "CCSD(T)": 1.135}, {"member": "Tl", "r²SCAN": 1.15, "LDA": 1.143, "PBE0": 1.151, "ωB97M-V": 1.153, "Hartree–Fock": 1.163, "MP2": 1.152, "CCSD(T)": 1.155}, {"member": "Pb", "r²SCAN": 1.169, "LDA": 1.162, "PBE0": 1.17, "ωB97M-V": 1.172, "Hartree–Fock": 1.184, "MP2": 1.171, "CCSD(T)": 1.174}, {"member": "Bi", "r²SCAN": 1.187, "LDA": 1.179, "PBE0": 1.187, "ωB97M-V": 1.19, "Hartree–Fock": 1.203, "MP2": 1.19, "CCSD(T)": 1.192}], "agreement": {"margin": 0.005, "all methods but Hartree–Fock": {"on_each_member's_sign": {"agree": 70, "disagree": 0}, "on_each_pair's_order": {"agree": 2337, "disagree": 0, "too_close_to_tell": 78}}, "all methods": {"on_each_member's_sign": {"agree": 70, "disagree": 0}, "on_each_pair's_order": {"agree": 2321, "disagree": 4, "too_close_to_tell": 90}}, "LDA against r²SCAN": {"on_each_member's_sign": {"agree": 70, "disagree": 0}, "on_each_pair's_order": {"agree": 2354, "disagree": 0, "too_close_to_tell": 61}, "mean_difference": -0.00647, "mean_absolute_difference_as_percent_of_the_mean_size": 0.7, "mean_absolute_difference_in_changes_between_members_as_percent_of_their_mean_size": 1.2}, "PBE0 against r²SCAN": {"on_each_member's_sign": {"agree": 70, "disagree": 0}, "on_each_pair's_order": {"agree": 2353, "disagree": 0, "too_close_to_tell": 62}, "mean_difference": 0.00124, "mean_absolute_difference_as_percent_of_the_mean_size": 0.1, "mean_absolute_difference_in_changes_between_members_as_percent_of_their_mean_size": 0.6}, "ωB97M-V against r²SCAN": {"on_each_member's_sign": {"agree": 70, "disagree": 0}, "on_each_pair's_order": {"agree": 2349, "disagree": 0, "too_close_to_tell": 66}, "mean_difference": 0.00346, "mean_absolute_difference_as_percent_of_the_mean_size": 0.4, "mean_absolute_difference_in_changes_between_members_as_percent_of_their_mean_size": 1.0}, "MP2 against r²SCAN": {"on_each_member's_sign": {"agree": 70, "disagree": 0}, "on_each_pair's_order": {"agree": 2345, "disagree": 0, "too_close_to_tell": 70}, "mean_difference": 0.00249, "mean_absolute_difference_as_percent_of_the_mean_size": 0.3, "mean_absolute_difference_in_changes_between_members_as_percent_of_their_mean_size": 1.8}, "CCSD(T) against r²SCAN": {"on_each_member's_sign": {"agree": 70, "disagree": 0}, "on_each_pair's_order": {"agree": 2347, "disagree": 0, "too_close_to_tell": 68}, "mean_difference": 0.00546, "mean_absolute_difference_as_percent_of_the_mean_size": 0.6, "mean_absolute_difference_in_changes_between_members_as_percent_of_their_mean_size": 1.5}, "Hartree–Fock against r²SCAN": {"on_each_member's_sign": {"agree": 70, "disagree": 0}, "on_each_pair's_order": {"agree": 2330, "disagree": 1, "too_close_to_tell": 84}, "mean_difference": 0.0152, "mean_absolute_difference_as_percent_of_the_mean_size": 1.5, "mean_absolute_difference_in_changes_between_members_as_percent_of_their_mean_size": 3.8}}}, {"quantity": "the closest approach at 100 eV less the ZBL formula's, in % of that", "methods_and_checks": [{"for": ["H", "He", "Li", "Be", "B", "C", "N", "O", "F", "Ne", "Na", "Mg", "Al", "Si", "P", "S", "Cl", "Ar", "K", "Ca", "Sc", "Ti", "V", "Cr", "Mn", "Fe", "Co", "Ni", "Cu", "Zn", "Ga", "Ge", "As", "Se", "Br", "Kr", "Rb", "Sr", "Y", "Zr", "Nb", "Mo", "Ru", "Rh", "Pd", "Ag", "Cd", "In", "Sn", "Sb", "Te", "I", "Xe", "Cs", "Ba", "La", "Lu", "Hf", "Ta", "W", "Re", "Os", "Ir", "Pt", "Au", "Hg", "Tl", "Pb", "Bi"], "about": "All-electron calculations in PySCF, spin-unrestricted, with scalar relativity (spin-free X2C), Gaussian nuclei, density fitting and no spin–orbit coupling. The basis is Dyall's uncontracted all-electron triple-zeta one, to which we added even-tempered diffuse functions, and d and f functions in its gaps. It has no counterpoise correction. Of the functionals, r²SCAN is the main one, and only ωB97M-V has a term for dispersion. At each distance r²SCAN searched the spins and the numbers of filled σ, π, δ and φ orbitals, in the like double-zeta basis, with real orbitals and the symmetry C2v. It moved one electron at a time, tried the neighbouring distances' configurations and orbitals, and tried opposite spins on the two atoms. The other methods ranked up to twelve of its configurations within 2 eV of its lowest, in that basis. Its own lowest few and each of theirs were then run in the triple-zeta basis, where each method gives its lowest. They all start from r²SCAN's orbitals, so they can miss a state that it puts higher or lacks, as where Hartree–Fock would part the two spins further, or slide into another of the same symmetry. No solution's stability was tested, so one may be a saddle point, and too high. For each free atom, up to eight within 2 eV were run in every method. A d-block atom was also run from every high-spin filling of its s and d orbitals, and of their hybrids. Under about 100 eV, Hartree–Fock then made a like search of its own for the pair, and gives the lower of its two results. MP2 and CCSD(T) weren't run on that search's states. The turning point of a head-on collision with that energy in the centre-of-mass frame, by interpolating each method's energies. MP2 and CCSD(T) freeze the inner shells of heavy pairs. Hartree–Fock has no correlation, so it's also tallied apart. Pairs of noble gases missed our check against 26 curves of 14 pairs, which were fitted to the scattering of fast beams between 1954 and 1974, and mostly come from one review (Leonas, Sov. Phys. Usp. 15, 266 (1973)). At the middles of those curves, from 0.4 to 78 eV, r²SCAN's closest approach is off by a mean 5.4% (the mark was 5%, the signed mean is +3.7% and the worst 13%), CCSD(T)'s by 5.4% and the ZBL formula's by 9.7%. In its changes between pairs, of a mean 0.61 Å, r²SCAN is off by 21% (the mark was a third), with the right sign in 219 of the 222 over 0.1 Å. Other pairs are unchecked."}, {"for": ["Tc"], "about": "All-electron calculations in PySCF, spin-unrestricted, with scalar relativity (spin-free X2C), Gaussian nuclei, density fitting and no spin–orbit coupling. The basis is Dyall's uncontracted all-electron triple-zeta one, to which we added even-tempered diffuse functions, and d and f functions in its gaps. It has no counterpoise correction. Of the functionals, r²SCAN is the main one, and only ωB97M-V has a term for dispersion. At each distance r²SCAN searched the spins and the numbers of filled σ, π, δ and φ orbitals, in the like double-zeta basis, with real orbitals and the symmetry C2v. It moved one electron at a time, tried the neighbouring distances' configurations and orbitals, and tried opposite spins on the two atoms. The other methods ranked up to twelve of its configurations within 2 eV of its lowest, in that basis. Its own lowest few and each of theirs were then run in the triple-zeta basis, where each method gives its lowest. They all start from r²SCAN's orbitals, so they can miss a state that it puts higher or lacks, as where Hartree–Fock would part the two spins further, or slide into another of the same symmetry. No solution's stability was tested, so one may be a saddle point, and too high. For each free atom, up to eight within 2 eV were run in every method. A d-block atom was also run from every high-spin filling of its s and d orbitals, and of their hybrids. Under about 100 eV, Hartree–Fock then made a like search of its own for the pair, and gives the lower of its two results. MP2 and CCSD(T) weren't run on that search's states. Since r²SCAN doesn't keep Tc's d⁵s², every method, with MP2 and CCSD(T), was also run under about 15 eV from the free atoms' Hartree–Fock orbitals, with Tc in that state and any spins opposed, and gives its lowest result. The turning point of a head-on collision with that energy in the centre-of-mass frame, by interpolating each method's energies. MP2 and CCSD(T) freeze the inner shells of heavy pairs. Hartree–Fock has no correlation, so it's also tallied apart. Pairs of noble gases missed our check against 26 curves of 14 pairs, which were fitted to the scattering of fast beams between 1954 and 1974, and mostly come from one review (Leonas, Sov. Phys. Usp. 15, 266 (1973)). At the middles of those curves, from 0.4 to 78 eV, r²SCAN's closest approach is off by a mean 5.4% (the mark was 5%, the signed mean is +3.7% and the worst 13%), CCSD(T)'s by 5.4% and the ZBL formula's by 9.7%. In its changes between pairs, of a mean 0.61 Å, r²SCAN is off by 21% (the mark was a third), with the right sign in 219 of the 222 over 0.1 Å. Other pairs are unchecked."}], "members": [{"member": "H", "r²SCAN": 3.6, "LDA": 3.5, "PBE0": 3.8, "ωB97M-V": 3.7, "Hartree–Fock": 4.5, "MP2": 4.1, "CCSD(T)": 4.0}, {"member": "He", "r²SCAN": 2.9, "LDA": 2.5, "PBE0": 2.9, "ωB97M-V": 2.9, "Hartree–Fock": 3.4, "MP2": 3.1, "CCSD(T)": 3.0}, {"member": "Li", "r²SCAN": 4.7, "LDA": 4.1, "PBE0": 4.9, "ωB97M-V": 5.0, "Hartree–Fock": 6.1, "MP2": 5.3, "CCSD(T)": 5.3}, {"member": "Be", "r²SCAN": 5.7, "LDA": 5.0, "PBE0": 5.8, "ωB97M-V": 6.1, "Hartree–Fock": 7.0, "MP2": 6.3, "CCSD(T)": 6.4}, {"member": "B", "r²SCAN": 2.8, "LDA": 2.1, "PBE0": 2.9, "ωB97M-V": 3.1, "Hartree–Fock": 4.1, "MP2": 3.2, "CCSD(T)": 3.4}, {"member": "C", "r²SCAN": -1.3, "LDA": -2.0, "PBE0": -1.3, "ωB97M-V": -1.2, "Hartree–Fock": -0.2, "MP2": -1.0, "CCSD(T)": -0.9}, {"member": "N", "r²SCAN": -3.8, "LDA": -4.4, "PBE0": -3.8, "ωB97M-V": -3.6, "Hartree–Fock": -2.9, "MP2": -3.5, "CCSD(T)": -3.4}, {"member": "O", "r²SCAN": -5.7, "LDA": -6.3, "PBE0": -5.6, "ωB97M-V": -5.5, "Hartree–Fock": -4.8, "MP2": -5.4, "CCSD(T)": -5.3}, {"member": "F", "r²SCAN": -5.6, "LDA": -6.2, "PBE0": -5.6, "ωB97M-V": -5.5, "Hartree–Fock": -4.9, "MP2": -5.5, "CCSD(T)": -5.4}, {"member": "Ne", "r²SCAN": -1.7, "LDA": -2.3, "PBE0": -1.7, "ωB97M-V": -1.6, "Hartree–Fock": -1.2, "MP2": -1.5, "CCSD(T)": -1.5}, {"member": "Na", "r²SCAN": 1.9, "LDA": 1.2, "PBE0": 1.9, "ωB97M-V": 2.1, "Hartree–Fock": 3.0, "MP2": 2.3, "CCSD(T)": 2.2}, {"member": "Mg", "r²SCAN": 5.5, "LDA": 4.8, "PBE0": 5.6, "ωB97M-V": 5.9, "Hartree–Fock": 6.8, "MP2": 6.1, "CCSD(T)": 6.0}, {"member": "Al", "r²SCAN": 7.0, "LDA": 6.4, "PBE0": 7.1, "ωB97M-V": 7.3, "Hartree–Fock": 8.3, "MP2": 7.5, "CCSD(T)": 7.5}, {"member": "Si", "r²SCAN": 6.5, "LDA": 5.9, "PBE0": 6.6, "ωB97M-V": 6.8, "Hartree–Fock": 7.9, "MP2": 6.9, "CCSD(T)": 7.0}, {"member": "P", "r²SCAN": 5.5, "LDA": 4.9, "PBE0": 5.6, "ωB97M-V": 5.8, "Hartree–Fock": 7.1, "MP2": 5.8, "CCSD(T)": 6.0}, {"member": "S", "r²SCAN": 4.2, "LDA": 3.6, "PBE0": 4.4, "ωB97M-V": 4.6, "Hartree–Fock": 5.8, "MP2": 4.5, "CCSD(T)": 4.7}, {"member": "Cl", "r²SCAN": 3.9, "LDA": 3.1, "PBE0": 4.0, "ωB97M-V": 4.2, "Hartree–Fock": 5.4, "MP2": 4.1, "CCSD(T)": 4.4}, {"member": "Ar", "r²SCAN": 4.9, "LDA": 4.1, "PBE0": 5.0, "ωB97M-V": 5.3, "Hartree–Fock": 6.5, "MP2": 5.3, "CCSD(T)": 5.5}, {"member": "K", "r²SCAN": 4.0, "LDA": 3.1, "PBE0": 4.2, "ωB97M-V": 4.5, "Hartree–Fock": 6.2, "MP2": 4.4, "CCSD(T)": 4.7}, {"member": "Ca", "r²SCAN": 2.2, "LDA": 1.3, "PBE0": 2.5, "ωB97M-V": 2.9, "Hartree–Fock": 4.6, "MP2": 2.8, "CCSD(T)": 3.2}, {"member": "Sc", "r²SCAN": -0.4, "LDA": -1.3, "PBE0": -0.2, "ωB97M-V": 0.2, "Hartree–Fock": 1.9, "MP2": 0.0, "CCSD(T)": 0.5}, {"member": "Ti", "r²SCAN": -2.7, "LDA": -3.6, "PBE0": -2.6, "ωB97M-V": -2.3, "Hartree–Fock": -0.5, "MP2": -2.5, "CCSD(T)": -2.0}, {"member": "V", "r²SCAN": -4.8, "LDA": -5.7, "PBE0": -4.7, "ωB97M-V": -4.5, "Hartree–Fock": -2.6, "MP2": -4.9, "CCSD(T)": -4.2}, {"member": "Cr", "r²SCAN": -6.4, "LDA": -7.3, "PBE0": -6.2, "ωB97M-V": -6.1, "Hartree–Fock": -4.3, "MP2": -6.7, "CCSD(T)": -5.9}, {"member": "Mn", "r²SCAN": -8.4, "LDA": -9.2, "PBE0": -8.2, "ωB97M-V": -7.9, "Hartree–Fock": -5.9, "MP2": -8.5, "CCSD(T)": -7.7}, {"member": "Fe", "r²SCAN": -10.4, "LDA": -11.2, "PBE0": -10.2, "ωB97M-V": -10.0, "Hartree–Fock": -8.2, "MP2": -10.7, "CCSD(T)": -10.0}, {"member": "Co", "r²SCAN": -11.0, "LDA": -11.7, "PBE0": -10.9, "ωB97M-V": -10.7, "Hartree–Fock": -9.4, "MP2": -11.2, "CCSD(T)": -10.6}, {"member": "Ni", "r²SCAN": -10.6, "LDA": -11.1, "PBE0": -10.5, "ωB97M-V": -10.3, "Hartree–Fock": -9.2, "MP2": -10.6, "CCSD(T)": -10.3}, {"member": "Cu", "r²SCAN": -8.5, "LDA": -8.8, "PBE0": -8.3, "ωB97M-V": -8.1, "Hartree–Fock": -7.6, "MP2": -8.1, "CCSD(T)": -8.0}, {"member": "Zn", "r²SCAN": -5.3, "LDA": -5.7, "PBE0": -5.1, "ωB97M-V": -4.9, "Hartree–Fock": -4.3, "MP2": -5.0, "CCSD(T)": -4.8}, {"member": "Ga", "r²SCAN": -3.1, "LDA": -3.5, "PBE0": -2.8, "ωB97M-V": -2.6, "Hartree–Fock": -1.8, "MP2": -2.7, "CCSD(T)": -2.4}, {"member": "Ge", "r²SCAN": -1.7, "LDA": -2.3, "PBE0": -1.5, "ωB97M-V": -1.4, "Hartree–Fock": -0.2, "MP2": -1.4, "CCSD(T)": -1.1}, {"member": "As", "r²SCAN": -0.6, "LDA": -1.2, "PBE0": -0.4, "ωB97M-V": -0.2, "Hartree–Fock": 0.9, "MP2": -0.2, "CCSD(T)": 0.0}, {"member": "Se", "r²SCAN": 0.2, "LDA": -0.4, "PBE0": 0.3, "ωB97M-V": 0.6, "Hartree–Fock": 1.6, "MP2": 0.5, "CCSD(T)": 0.7}, {"member": "Br", "r²SCAN": 1.4, "LDA": 0.7, "PBE0": 1.5, "ωB97M-V": 1.8, "Hartree–Fock": 2.9, "MP2": 1.7, "CCSD(T)": 1.9}, {"member": "Kr", "r²SCAN": 3.6, "LDA": 2.9, "PBE0": 3.8, "ωB97M-V": 4.1, "Hartree–Fock": 5.2, "MP2": 4.1, "CCSD(T)": 4.2}, {"member": "Rb", "r²SCAN": 3.9, "LDA": 3.2, "PBE0": 4.1, "ωB97M-V": 4.4, "Hartree–Fock": 5.6, "MP2": 4.5, "CCSD(T)": 4.6}, {"member": "Sr", "r²SCAN": 3.2, "LDA": 2.6, "PBE0": 3.4, "ωB97M-V": 3.7, "Hartree–Fock": 4.9, "MP2": 3.8, "CCSD(T)": 4.0}, {"member": "Y", "r²SCAN": 1.4, "LDA": 0.8, "PBE0": 1.6, "ωB97M-V": 1.9, "Hartree–Fock": 3.1, "MP2": 1.9, "CCSD(T)": 2.2}, {"member": "Zr", "r²SCAN": -0.1, "LDA": -0.9, "PBE0": -0.1, "ωB97M-V": 0.2, "Hartree–Fock": 1.5, "MP2": 0.0, "CCSD(T)": 0.4}, {"member": "Nb", "r²SCAN": -1.7, "LDA": -2.4, "PBE0": -1.6, "ωB97M-V": -1.5, "Hartree–Fock": 0.0, "MP2": -1.7, "CCSD(T)": -1.3}, {"member": "Mo", "r²SCAN": -3.0, "LDA": -3.7, "PBE0": -2.9, "ωB97M-V": -2.8, "Hartree–Fock": -1.2, "MP2": -2.9, "CCSD(T)": -2.6}, {"member": "Tc", "r²SCAN": -4.7, "LDA": -5.4, "PBE0": -4.6, "ωB97M-V": -4.4, "Hartree–Fock": -2.9, "MP2": -4.6, "CCSD(T)": -4.2}, {"member": "Ru", "r²SCAN": -6.1, "LDA": -6.7, "PBE0": -6.0, "ωB97M-V": -5.8, "Hartree–Fock": -4.5, "MP2": -6.2, "CCSD(T)": -5.7}, {"member": "Rh", "r²SCAN": -6.3, "LDA": -6.8, "PBE0": -6.2, "ωB97M-V": -6.0, "Hartree–Fock": -5.0, "MP2": -6.3, "CCSD(T)": -5.9}, {"member": "Pd", "r²SCAN": -5.5, "LDA": -5.9, "PBE0": -5.4, "ωB97M-V": -5.1, "Hartree–Fock": -4.5, "MP2": -5.3, "CCSD(T)": -5.1}, {"member": "Ag", "r²SCAN": -3.5, "LDA": -4.0, "PBE0": -3.4, "ωB97M-V": -3.2, "Hartree–Fock": -2.4, "MP2": -3.3, "CCSD(T)": -3.1}, {"member": "Cd", "r²SCAN": -1.0, "LDA": -1.5, "PBE0": -0.9, "ωB97M-V": -0.7, "Hartree–Fock": 0.0, "MP2": -0.8, "CCSD(T)": -0.6}, {"member": "In", "r²SCAN": 0.9, "LDA": 0.3, "PBE0": 1.0, "ωB97M-V": 1.2, "Hartree–Fock": 2.1, "MP2": 1.2, "CCSD(T)": 1.4}, {"member": "Sn", "r²SCAN": 2.4, "LDA": 1.8, "PBE0": 2.5, "ωB97M-V": 2.7, "Hartree–Fock": 3.8, "MP2": 2.6, "CCSD(T)": 2.9}, {"member": "Sb", "r²SCAN": 3.6, "LDA": 2.9, "PBE0": 3.6, "ωB97M-V": 3.8, "Hartree–Fock": 5.1, "MP2": 3.9, "CCSD(T)": 4.1}, {"member": "Te", "r²SCAN": 4.4, "LDA": 3.6, "PBE0": 4.4, "ωB97M-V": 4.7, "Hartree–Fock": 5.8, "MP2": 4.7, "CCSD(T)": 4.9}, {"member": "I", "r²SCAN": 5.3, "LDA": 4.7, "PBE0": 5.4, "ωB97M-V": 5.8, "Hartree–Fock": 6.9, "MP2": 5.7, "CCSD(T)": 5.9}, {"member": "Xe", "r²SCAN": 6.9, "LDA": 6.2, "PBE0": 7.0, "ωB97M-V": 7.4, "Hartree–Fock": 8.6, "MP2": 7.4, "CCSD(T)": 7.6}, {"member": "Cs", "r²SCAN": 6.3, "LDA": 5.6, "PBE0": 6.5, "ωB97M-V": 6.8, "Hartree–Fock": 8.3, "MP2": 7.0, "CCSD(T)": 7.2}, {"member": "Ba", "r²SCAN": 4.6, "LDA": 4.0, "PBE0": 4.9, "ωB97M-V": 5.2, "Hartree–Fock": 6.9, "MP2": 5.6, "CCSD(T)": 5.7}, {"member": "La", "r²SCAN": 2.1, "LDA": 1.3, "PBE0": 2.4, "ωB97M-V": 2.6, "Hartree–Fock": 4.7, "MP2": 3.0, "CCSD(T)": 3.3}, {"member": "Lu", "r²SCAN": -6.6, "LDA": -7.1, "PBE0": -6.2, "ωB97M-V": -6.0, "Hartree–Fock": -4.6, "MP2": -6.9, "CCSD(T)": -6.0}, {"member": "Hf", "r²SCAN": -6.4, "LDA": -7.0, "PBE0": -6.2, "ωB97M-V": -5.9, "Hartree–Fock": -4.7, "MP2": -6.6, "CCSD(T)": -5.9}, {"member": "Ta", "r²SCAN": -6.8, "LDA": -7.3, "PBE0": -6.5, "ωB97M-V": -6.3, "Hartree–Fock": -5.0, "MP2": -6.9, "CCSD(T)": -6.3}, {"member": "W", "r²SCAN": -7.1, "LDA": -7.7, "PBE0": -6.9, "ωB97M-V": -6.8, "Hartree–Fock": -5.3, "MP2": -7.3, "CCSD(T)": -6.8}, {"member": "Re", "r²SCAN": -7.6, "LDA": -8.2, "PBE0": -7.4, "ωB97M-V": -7.2, "Hartree–Fock": -5.8, "MP2": -7.2, "CCSD(T)": -6.8}, {"member": "Os", "r²SCAN": -8.4, "LDA": -9.0, "PBE0": -8.3, "ωB97M-V": -8.1, "Hartree–Fock": -6.9, "MP2": -8.2, "CCSD(T)": -7.8}, {"member": "Ir", "r²SCAN": -8.3, "LDA": -8.8, "PBE0": -8.2, "ωB97M-V": -8.0, "Hartree–Fock": -7.1, "MP2": -8.1, "CCSD(T)": -7.8}, {"member": "Pt", "r²SCAN": -7.5, "LDA": -8.0, "PBE0": -7.4, "ωB97M-V": -7.3, "Hartree–Fock": -6.5, "MP2": -7.4, "CCSD(T)": -7.1}, {"member": "Au", "r²SCAN": -5.7, "LDA": -6.1, "PBE0": -5.5, "ωB97M-V": -5.4, "Hartree–Fock": -4.7, "MP2": -5.3, "CCSD(T)": -5.1}, {"member": "Hg", "r²SCAN": -3.3, "LDA": -3.7, "PBE0": -3.2, "ωB97M-V": -3.0, "Hartree–Fock": -2.4, "MP2": -2.9, "CCSD(T)": -2.7}, {"member": "Tl", "r²SCAN": -1.5, "LDA": -2.1, "PBE0": -1.5, "ωB97M-V": -1.3, "Hartree–Fock": -0.4, "MP2": -1.4, "CCSD(T)": -1.1}, {"member": "Pb", "r²SCAN": 0.0, "LDA": -0.7, "PBE0": 0.0, "ωB97M-V": 0.2, "Hartree–Fock": 1.2, "MP2": 0.1, "CCSD(T)": 0.4}, {"member": "Bi", "r²SCAN": 1.3, "LDA": 0.6, "PBE0": 1.3, "ωB97M-V": 1.6, "Hartree–Fock": 2.7, "MP2": 1.6, "CCSD(T)": 1.8}], "agreement": {"margin": 0.5, "all methods but Hartree–Fock": {"on_each_member's_sign": {"agree": 64, "disagree": 0, "too_close_to_tell": 6}, "on_each_pair's_order": {"agree": 2225, "disagree": 0, "too_close_to_tell": 190}}, "all methods": {"on_each_member's_sign": {"agree": 58, "disagree": 4, "too_close_to_tell": 8}, "on_each_pair's_order": {"agree": 2172, "disagree": 9, "too_close_to_tell": 234}}, "LDA against r²SCAN": {"on_each_member's_sign": {"agree": 65, "disagree": 0, "too_close_to_tell": 5}, "on_each_pair's_order": {"agree": 2258, "disagree": 0, "too_close_to_tell": 157}, "mean_difference": -0.63, "mean_absolute_difference_as_percent_of_the_mean_size": 14.2, "mean_absolute_difference_in_changes_between_members_as_percent_of_their_mean_size": 2.8}, "PBE0 against r²SCAN": {"on_each_member's_sign": {"agree": 65, "disagree": 0, "too_close_to_tell": 5}, "on_each_pair's_order": {"agree": 2269, "disagree": 0, "too_close_to_tell": 146}, "mean_difference": 0.131, "mean_absolute_difference_as_percent_of_the_mean_size": 3.0, "mean_absolute_difference_in_changes_between_members_as_percent_of_their_mean_size": 1.6}, "ωB97M-V against r²SCAN": {"on_each_member's_sign": {"agree": 65, "disagree": 0, "too_close_to_tell": 5}, "on_each_pair's_order": {"agree": 2259, "disagree": 0, "too_close_to_tell": 156}, "mean_difference": 0.346, "mean_absolute_difference_as_percent_of_the_mean_size": 7.8, "mean_absolute_difference_in_changes_between_members_as_percent_of_their_mean_size": 2.5}, "MP2 against r²SCAN": {"on_each_member's_sign": {"agree": 65, "disagree": 0, "too_close_to_tell": 5}, "on_each_pair's_order": {"agree": 2252, "disagree": 0, "too_close_to_tell": 163}, "mean_difference": 0.266, "mean_absolute_difference_as_percent_of_the_mean_size": 7.2, "mean_absolute_difference_in_changes_between_members_as_percent_of_their_mean_size": 5.1}, "CCSD(T) against r²SCAN": {"on_each_member's_sign": {"agree": 65, "disagree": 0, "too_close_to_tell": 5}, "on_each_pair's_order": {"agree": 2258, "disagree": 0, "too_close_to_tell": 157}, "mean_difference": 0.541, "mean_absolute_difference_as_percent_of_the_mean_size": 12.2, "mean_absolute_difference_in_changes_between_members_as_percent_of_their_mean_size": 3.5}, "Hartree–Fock against r²SCAN": {"on_each_member's_sign": {"agree": 59, "disagree": 1, "too_close_to_tell": 10}, "on_each_pair's_order": {"agree": 2201, "disagree": 6, "too_close_to_tell": 208}, "mean_difference": 1.5, "mean_absolute_difference_as_percent_of_the_mean_size": 33.8, "mean_absolute_difference_in_changes_between_members_as_percent_of_their_mean_size": 8.9}}}, {"quantity": "the closest approach at 1000 eV, in Å", "methods_and_checks": [{"for": ["H", "He", "Li", "Be", "B", "C", "N", "O", "F", "Ne", "Na", "Mg", "Al", "Si", "P", "S", "Cl", "Ar", "K", "Ca", "Sc", "Ti", "V", "Cr", "Mn", "Fe", "Co", "Ni", "Cu", "Zn", "Ga", "Ge", "As", "Se", "Br", "Kr", "Rb", "Sr", "Y", "Zr", "Nb", "Mo", "Ru", "Rh", "Pd", "Ag", "Cd", "In", "Sn", "Sb", "Te", "I", "Xe", "Cs", "Ba", "La", "Lu", "Hf", "Ta", "W", "Re", "Os", "Ir", "Pt", "Au", "Hg", "Tl", "Pb", "Bi"], "about": "All-electron calculations in PySCF, spin-unrestricted, with scalar relativity (spin-free X2C), Gaussian nuclei, density fitting and no spin–orbit coupling. The basis is Dyall's uncontracted all-electron triple-zeta one, to which we added even-tempered diffuse functions, and d and f functions in its gaps. It has no counterpoise correction. Of the functionals, r²SCAN is the main one, and only ωB97M-V has a term for dispersion. At each distance r²SCAN searched the spins and the numbers of filled σ, π, δ and φ orbitals, in the like double-zeta basis, with real orbitals and the symmetry C2v. It moved one electron at a time, tried the neighbouring distances' configurations and orbitals, and tried opposite spins on the two atoms. The other methods ranked up to twelve of its configurations within 2 eV of its lowest, in that basis. Its own lowest few and each of theirs were then run in the triple-zeta basis, where each method gives its lowest. They all start from r²SCAN's orbitals, so they can miss a state that it puts higher or lacks, as where Hartree–Fock would part the two spins further, or slide into another of the same symmetry. No solution's stability was tested, so one may be a saddle point, and too high. For each free atom, up to eight within 2 eV were run in every method. A d-block atom was also run from every high-spin filling of its s and d orbitals, and of their hybrids. Under about 100 eV, Hartree–Fock then made a like search of its own for the pair, and gives the lower of its two results. MP2 and CCSD(T) weren't run on that search's states. The turning point of a head-on collision with that energy in the centre-of-mass frame, by interpolating each method's energies. MP2 and CCSD(T) freeze the inner shells of heavy pairs. Hartree–Fock has no correlation, so it's also tallied apart. Pairs of noble gases missed our check against 26 curves of 14 pairs, which were fitted to the scattering of fast beams between 1954 and 1974, and mostly come from one review (Leonas, Sov. Phys. Usp. 15, 266 (1973)). At the middles of those curves, from 0.4 to 78 eV, r²SCAN's closest approach is off by a mean 5.4% (the mark was 5%, the signed mean is +3.7% and the worst 13%), CCSD(T)'s by 5.4% and the ZBL formula's by 9.7%. In its changes between pairs, of a mean 0.61 Å, r²SCAN is off by 21% (the mark was a third), with the right sign in 219 of the 222 over 0.1 Å. Other pairs are unchecked."}, {"for": ["Tc"], "about": "All-electron calculations in PySCF, spin-unrestricted, with scalar relativity (spin-free X2C), Gaussian nuclei, density fitting and no spin–orbit coupling. The basis is Dyall's uncontracted all-electron triple-zeta one, to which we added even-tempered diffuse functions, and d and f functions in its gaps. It has no counterpoise correction. Of the functionals, r²SCAN is the main one, and only ωB97M-V has a term for dispersion. At each distance r²SCAN searched the spins and the numbers of filled σ, π, δ and φ orbitals, in the like double-zeta basis, with real orbitals and the symmetry C2v. It moved one electron at a time, tried the neighbouring distances' configurations and orbitals, and tried opposite spins on the two atoms. The other methods ranked up to twelve of its configurations within 2 eV of its lowest, in that basis. Its own lowest few and each of theirs were then run in the triple-zeta basis, where each method gives its lowest. They all start from r²SCAN's orbitals, so they can miss a state that it puts higher or lacks, as where Hartree–Fock would part the two spins further, or slide into another of the same symmetry. No solution's stability was tested, so one may be a saddle point, and too high. For each free atom, up to eight within 2 eV were run in every method. A d-block atom was also run from every high-spin filling of its s and d orbitals, and of their hybrids. Under about 100 eV, Hartree–Fock then made a like search of its own for the pair, and gives the lower of its two results. MP2 and CCSD(T) weren't run on that search's states. Since r²SCAN doesn't keep Tc's d⁵s², every method, with MP2 and CCSD(T), was also run under about 15 eV from the free atoms' Hartree–Fock orbitals, with Tc in that state and any spins opposed, and gives its lowest result. The turning point of a head-on collision with that energy in the centre-of-mass frame, by interpolating each method's energies. MP2 and CCSD(T) freeze the inner shells of heavy pairs. Hartree–Fock has no correlation, so it's also tallied apart. Pairs of noble gases missed our check against 26 curves of 14 pairs, which were fitted to the scattering of fast beams between 1954 and 1974, and mostly come from one review (Leonas, Sov. Phys. Usp. 15, 266 (1973)). At the middles of those curves, from 0.4 to 78 eV, r²SCAN's closest approach is off by a mean 5.4% (the mark was 5%, the signed mean is +3.7% and the worst 13%), CCSD(T)'s by 5.4% and the ZBL formula's by 9.7%. In its changes between pairs, of a mean 0.61 Å, r²SCAN is off by 21% (the mark was a third), with the right sign in 219 of the 222 over 0.1 Å. Other pairs are unchecked."}], "members": [{"member": "H", "r²SCAN": 0.134, "LDA": 0.134, "PBE0": 0.134, "ωB97M-V": 0.134, "Hartree–Fock": 0.134, "MP2": 0.134, "CCSD(T)": 0.134}, {"member": "He", "r²SCAN": 0.202, "LDA": 0.202, "PBE0": 0.202, "ωB97M-V": 0.202, "Hartree–Fock": 0.203, "MP2": 0.202, "CCSD(T)": 0.202}, {"member": "Li", "r²SCAN": 0.248, "LDA": 0.248, "PBE0": 0.248, "ωB97M-V": 0.248, "Hartree–Fock": 0.249, "MP2": 0.248, "CCSD(T)": 0.248}, {"member": "Be", "r²SCAN": 0.279, "LDA": 0.279, "PBE0": 0.279, "ωB97M-V": 0.28, "Hartree–Fock": 0.28, "MP2": 0.28, "CCSD(T)": 0.28}, {"member": "B", "r²SCAN": 0.302, "LDA": 0.301, "PBE0": 0.302, "ωB97M-V": 0.302, "Hartree–Fock": 0.303, "MP2": 0.302, "CCSD(T)": 0.302}, {"member": "C", "r²SCAN": 0.321, "LDA": 0.32, "PBE0": 0.321, "ωB97M-V": 0.321, "Hartree–Fock": 0.322, "MP2": 0.321, "CCSD(T)": 0.321}, {"member": "N", "r²SCAN": 0.338, "LDA": 0.337, "PBE0": 0.338, "ωB97M-V": 0.338, "Hartree–Fock": 0.339, "MP2": 0.338, "CCSD(T)": 0.338}, {"member": "O", "r²SCAN": 0.354, "LDA": 0.353, "PBE0": 0.354, "ωB97M-V": 0.355, "Hartree–Fock": 0.355, "MP2": 0.355, "CCSD(T)": 0.355}, {"member": "F", "r²SCAN": 0.372, "LDA": 0.37, "PBE0": 0.372, "ωB97M-V": 0.372, "Hartree–Fock": 0.373, "MP2": 0.372, "CCSD(T)": 0.372}, {"member": "Ne", "r²SCAN": 0.39, "LDA": 0.389, "PBE0": 0.39, "ωB97M-V": 0.39, "Hartree–Fock": 0.391, "MP2": 0.39, "CCSD(T)": 0.391}, {"member": "Na", "r²SCAN": 0.406, "LDA": 0.405, "PBE0": 0.406, "ωB97M-V": 0.406, "Hartree–Fock": 0.407, "MP2": 0.406, "CCSD(T)": 0.406}, {"member": "Mg", "r²SCAN": 0.418, "LDA": 0.417, "PBE0": 0.418, "ωB97M-V": 0.418, "Hartree–Fock": 0.419, "MP2": 0.418, "CCSD(T)": 0.418}, {"member": "Al", "r²SCAN": 0.426, "LDA": 0.424, "PBE0": 0.425, "ωB97M-V": 0.426, "Hartree–Fock": 0.427, "MP2": 0.426, "CCSD(T)": 0.426}, {"member": "Si", "r²SCAN": 0.433, "LDA": 0.431, "PBE0": 0.433, "ωB97M-V": 0.433, "Hartree–Fock": 0.434, "MP2": 0.433, "CCSD(T)": 0.433}, {"member": "P", "r²SCAN": 0.441, "LDA": 0.44, "PBE0": 0.441, "ωB97M-V": 0.441, "Hartree–Fock": 0.442, "MP2": 0.441, "CCSD(T)": 0.441}, {"member": "S", "r²SCAN": 0.449, "LDA": 0.448, "PBE0": 0.449, "ωB97M-V": 0.449, "Hartree–Fock": 0.45, "MP2": 0.449, "CCSD(T)": 0.449}, {"member": "Cl", "r²SCAN": 0.458, "LDA": 0.457, "PBE0": 0.458, "ωB97M-V": 0.458, "Hartree–Fock": 0.459, "MP2": 0.458, "CCSD(T)": 0.458}, {"member": "Ar", "r²SCAN": 0.467, "LDA": 0.466, "PBE0": 0.467, "ωB97M-V": 0.468, "Hartree–Fock": 0.468, "MP2": 0.467, "CCSD(T)": 0.468}, {"member": "K", "r²SCAN": 0.473, "LDA": 0.472, "PBE0": 0.474, "ωB97M-V": 0.474, "Hartree–Fock": 0.475, "MP2": 0.474, "CCSD(T)": 0.474}, {"member": "Ca", "r²SCAN": 0.478, "LDA": 0.476, "PBE0": 0.478, "ωB97M-V": 0.478, "Hartree–Fock": 0.479, "MP2": 0.478, "CCSD(T)": 0.478}, {"member": "Sc", "r²SCAN": 0.48, "LDA": 0.479, "PBE0": 0.48, "ωB97M-V": 0.481, "Hartree–Fock": 0.482, "MP2": 0.481, "CCSD(T)": 0.481}, {"member": "Ti", "r²SCAN": 0.482, "LDA": 0.481, "PBE0": 0.482, "ωB97M-V": 0.483, "Hartree–Fock": 0.484, "MP2": 0.483, "CCSD(T)": 0.483}, {"member": "V", "r²SCAN": 0.485, "LDA": 0.484, "PBE0": 0.485, "ωB97M-V": 0.485, "Hartree–Fock": 0.486, "MP2": 0.486, "CCSD(T)": 0.486}, {"member": "Cr", "r²SCAN": 0.489, "LDA": 0.487, "PBE0": 0.489, "ωB97M-V": 0.489, "Hartree–Fock": 0.49, "MP2": 0.489, "CCSD(T)": 0.489}, {"member": "Mn", "r²SCAN": 0.494, "LDA": 0.492, "PBE0": 0.494, "ωB97M-V": 0.494, "Hartree–Fock": 0.495, "MP2": 0.494, "CCSD(T)": 0.494}, {"member": "Fe", "r²SCAN": 0.498, "LDA": 0.497, "PBE0": 0.498, "ωB97M-V": 0.499, "Hartree–Fock": 0.5, "MP2": 0.499, "CCSD(T)": 0.499}, {"member": "Co", "r²SCAN": 0.503, "LDA": 0.502, "PBE0": 0.503, "ωB97M-V": 0.503, "Hartree–Fock": 0.504, "MP2": 0.503, "CCSD(T)": 0.503}, {"member": "Ni", "r²SCAN": 0.507, "LDA": 0.506, "PBE0": 0.507, "ωB97M-V": 0.508, "Hartree–Fock": 0.508, "MP2": 0.508, "CCSD(T)": 0.508}, {"member": "Cu", "r²SCAN": 0.512, "LDA": 0.511, "PBE0": 0.512, "ωB97M-V": 0.512, "Hartree–Fock": 0.512, "MP2": 0.512, "CCSD(T)": 0.512}, {"member": "Zn", "r²SCAN": 0.517, "LDA": 0.516, "PBE0": 0.517, "ωB97M-V": 0.517, "Hartree–Fock": 0.517, "MP2": 0.517, "CCSD(T)": 0.517}, {"member": "Ga", "r²SCAN": 0.521, "LDA": 0.52, "PBE0": 0.521, "ωB97M-V": 0.521, "Hartree–Fock": 0.522, "MP2": 0.521, "CCSD(T)": 0.521}, {"member": "Ge", "r²SCAN": 0.525, "LDA": 0.525, "PBE0": 0.525, "ωB97M-V": 0.526, "Hartree–Fock": 0.526, "MP2": 0.526, "CCSD(T)": 0.526}, {"member": "As", "r²SCAN": 0.53, "LDA": 0.529, "PBE0": 0.53, "ωB97M-V": 0.53, "Hartree–Fock": 0.531, "MP2": 0.531, "CCSD(T)": 0.531}, {"member": "Se", "r²SCAN": 0.535, "LDA": 0.534, "PBE0": 0.535, "ωB97M-V": 0.535, "Hartree–Fock": 0.536, "MP2": 0.535, "CCSD(T)": 0.535}, {"member": "Br", "r²SCAN": 0.54, "LDA": 0.539, "PBE0": 0.54, "ωB97M-V": 0.54, "Hartree–Fock": 0.541, "MP2": 0.54, "CCSD(T)": 0.541}, {"member": "Kr", "r²SCAN": 0.545, "LDA": 0.544, "PBE0": 0.545, "ωB97M-V": 0.546, "Hartree–Fock": 0.547, "MP2": 0.546, "CCSD(T)": 0.546}, {"member": "Rb", "r²SCAN": 0.55, "LDA": 0.549, "PBE0": 0.55, "ωB97M-V": 0.551, "Hartree–Fock": 0.552, "MP2": 0.551, "CCSD(T)": 0.551}, {"member": "Sr", "r²SCAN": 0.555, "LDA": 0.554, "PBE0": 0.555, "ωB97M-V": 0.556, "Hartree–Fock": 0.557, "MP2": 0.556, "CCSD(T)": 0.556}, {"member": "Y", "r²SCAN": 0.56, "LDA": 0.558, "PBE0": 0.56, "ωB97M-V": 0.56, "Hartree–Fock": 0.561, "MP2": 0.56, "CCSD(T)": 0.56}, {"member": "Zr", "r²SCAN": 0.564, "LDA": 0.562, "PBE0": 0.564, "ωB97M-V": 0.564, "Hartree–Fock": 0.565, "MP2": 0.564, "CCSD(T)": 0.564}, {"member": "Nb", "r²SCAN": 0.567, "LDA": 0.566, "PBE0": 0.567, "ωB97M-V": 0.567, "Hartree–Fock": 0.569, "MP2": 0.567, "CCSD(T)": 0.568}, {"member": "Mo", "r²SCAN": 0.571, "LDA": 0.569, "PBE0": 0.57, "ωB97M-V": 0.571, "Hartree–Fock": 0.572, "MP2": 0.571, "CCSD(T)": 0.571}, {"member": "Tc", "r²SCAN": 0.573, "LDA": 0.572, "PBE0": 0.573, "ωB97M-V": 0.574, "Hartree–Fock": 0.575, "MP2": 0.574, "CCSD(T)": 0.574}, {"member": "Ru", "r²SCAN": 0.577, "LDA": 0.575, "PBE0": 0.577, "ωB97M-V": 0.577, "Hartree–Fock": 0.578, "MP2": 0.577, "CCSD(T)": 0.578}, {"member": "Rh", "r²SCAN": 0.581, "LDA": 0.58, "PBE0": 0.581, "ωB97M-V": 0.581, "Hartree–Fock": 0.583, "MP2": 0.582, "CCSD(T)": 0.582}, {"member": "Pd", "r²SCAN": 0.586, "LDA": 0.585, "PBE0": 0.586, "ωB97M-V": 0.587, "Hartree–Fock": 0.588, "MP2": 0.587, "CCSD(T)": 0.587}, {"member": "Ag", "r²SCAN": 0.592, "LDA": 0.59, "PBE0": 0.592, "ωB97M-V": 0.592, "Hartree–Fock": 0.593, "MP2": 0.592, "CCSD(T)": 0.592}, {"member": "Cd", "r²SCAN": 0.596, "LDA": 0.595, "PBE0": 0.596, "ωB97M-V": 0.597, "Hartree–Fock": 0.598, "MP2": 0.597, "CCSD(T)": 0.597}, {"member": "In", "r²SCAN": 0.6, "LDA": 0.598, "PBE0": 0.6, "ωB97M-V": 0.6, "Hartree–Fock": 0.601, "MP2": 0.6, "CCSD(T)": 0.6}, {"member": "Sn", "r²SCAN": 0.603, "LDA": 0.601, "PBE0": 0.602, "ωB97M-V": 0.603, "Hartree–Fock": 0.604, "MP2": 0.603, "CCSD(T)": 0.603}, {"member": "Sb", "r²SCAN": 0.605, "LDA": 0.603, "PBE0": 0.605, "ωB97M-V": 0.605, "Hartree–Fock": 0.607, "MP2": 0.606, "CCSD(T)": 0.606}, {"member": "Te", "r²SCAN": 0.606, "LDA": 0.605, "PBE0": 0.606, "ωB97M-V": 0.607, "Hartree–Fock": 0.608, "MP2": 0.607, "CCSD(T)": 0.607}, {"member": "I", "r²SCAN": 0.608, "LDA": 0.607, "PBE0": 0.608, "ωB97M-V": 0.609, "Hartree–Fock": 0.61, "MP2": 0.609, "CCSD(T)": 0.609}, {"member": "Xe", "r²SCAN": 0.61, "LDA": 0.608, "PBE0": 0.61, "ωB97M-V": 0.61, "Hartree–Fock": 0.612, "MP2": 0.611, "CCSD(T)": 0.611}, {"member": "Cs", "r²SCAN": 0.611, "LDA": 0.609, "PBE0": 0.611, "ωB97M-V": 0.611, "Hartree–Fock": 0.613, "MP2": 0.612, "CCSD(T)": 0.612}, {"member": "Ba", "r²SCAN": 0.61, "LDA": 0.608, "PBE0": 0.61, "ωB97M-V": 0.61, "Hartree–Fock": 0.612, "MP2": 0.611, "CCSD(T)": 0.611}, {"member": "La", "r²SCAN": 0.607, "LDA": 0.605, "PBE0": 0.607, "ωB97M-V": 0.608, "Hartree–Fock": 0.61, "MP2": 0.609, "CCSD(T)": 0.609}, {"member": "Lu", "r²SCAN": 0.601, "LDA": 0.6, "PBE0": 0.601, "ωB97M-V": 0.602, "Hartree–Fock": 0.602, "MP2": 0.601, "CCSD(T)": 0.601}, {"member": "Hf", "r²SCAN": 0.605, "LDA": 0.604, "PBE0": 0.605, "ωB97M-V": 0.605, "Hartree–Fock": 0.605, "MP2": 0.604, "CCSD(T)": 0.605}, {"member": "Ta", "r²SCAN": 0.608, "LDA": 0.607, "PBE0": 0.608, "ωB97M-V": 0.608, "Hartree–Fock": 0.609, "MP2": 0.608, "CCSD(T)": 0.608}, {"member": "W", "r²SCAN": 0.611, "LDA": 0.61, "PBE0": 0.611, "ωB97M-V": 0.612, "Hartree–Fock": 0.613, "MP2": 0.611, "CCSD(T)": 0.612}, {"member": "Re", "r²SCAN": 0.615, "LDA": 0.614, "PBE0": 0.615, "ωB97M-V": 0.615, "Hartree–Fock": 0.617}, {"member": "Os", "r²SCAN": 0.619, "LDA": 0.617, "PBE0": 0.619, "ωB97M-V": 0.619, "Hartree–Fock": 0.62}, {"member": "Ir", "r²SCAN": 0.623, "LDA": 0.621, "PBE0": 0.623, "ωB97M-V": 0.623, "Hartree–Fock": 0.624}, {"member": "Pt", "r²SCAN": 0.627, "LDA": 0.626, "PBE0": 0.627, "ωB97M-V": 0.628, "Hartree–Fock": 0.629}, {"member": "Au", "r²SCAN": 0.633, "LDA": 0.631, "PBE0": 0.633, "ωB97M-V": 0.633, "Hartree–Fock": 0.634}, {"member": "Hg", "r²SCAN": 0.638, "LDA": 0.637, "PBE0": 0.638, "ωB97M-V": 0.638, "Hartree–Fock": 0.639}, {"member": "Tl", "r²SCAN": 0.642, "LDA": 0.641, "PBE0": 0.642, "ωB97M-V": 0.642, "Hartree–Fock": 0.643, "MP2": 0.643, "CCSD(T)": 0.643}, {"member": "Pb", "r²SCAN": 0.646, "LDA": 0.644, "PBE0": 0.646, "ωB97M-V": 0.646, "Hartree–Fock": 0.647, "MP2": 0.646, "CCSD(T)": 0.646}, {"member": "Bi", "r²SCAN": 0.649, "LDA": 0.647, "PBE0": 0.649, "ωB97M-V": 0.649, "Hartree–Fock": 0.651, "MP2": 0.65, "CCSD(T)": 0.65}], "agreement": {"margin": 0.005, "all methods but Hartree–Fock": {"on_each_member's_sign": {"agree": 70, "disagree": 0}, "on_each_pair's_order": {"agree": 2312, "disagree": 0, "too_close_to_tell": 103}}, "all methods": {"on_each_member's_sign": {"agree": 70, "disagree": 0}, "on_each_pair's_order": {"agree": 2312, "disagree": 0, "too_close_to_tell": 103}}, "LDA against r²SCAN": {"on_each_member's_sign": {"agree": 70, "disagree": 0}, "on_each_pair's_order": {"agree": 2313, "disagree": 0, "too_close_to_tell": 102}, "mean_difference": -0.00126, "mean_absolute_difference_as_percent_of_the_mean_size": 0.2, "mean_absolute_difference_in_changes_between_members_as_percent_of_their_mean_size": 0.5}, "PBE0 against r²SCAN": {"on_each_member's_sign": {"agree": 70, "disagree": 0}, "on_each_pair's_order": {"agree": 2317, "disagree": 0, "too_close_to_tell": 98}, "mean_difference": -2.86e-05, "mean_absolute_difference_as_percent_of_the_mean_size": 0.0, "mean_absolute_difference_in_changes_between_members_as_percent_of_their_mean_size": 0.1}, "ωB97M-V against r²SCAN": {"on_each_member's_sign": {"agree": 70, "disagree": 0}, "on_each_pair's_order": {"agree": 2315, "disagree": 0, "too_close_to_tell": 100}, "mean_difference": 0.0003, "mean_absolute_difference_as_percent_of_the_mean_size": 0.1, "mean_absolute_difference_in_changes_between_members_as_percent_of_their_mean_size": 0.4}, "MP2 against r²SCAN": {"on_each_member's_sign": {"agree": 64, "disagree": 0}, "on_each_pair's_order": {"agree": 1925, "disagree": 0, "too_close_to_tell": 91}, "mean_difference": 0.000406, "mean_absolute_difference_as_percent_of_the_mean_size": 0.1, "mean_absolute_difference_in_changes_between_members_as_percent_of_their_mean_size": 0.5}, "CCSD(T) against r²SCAN": {"on_each_member's_sign": {"agree": 64, "disagree": 0}, "on_each_pair's_order": {"agree": 1926, "disagree": 0, "too_close_to_tell": 90}, "mean_difference": 0.000516, "mean_absolute_difference_as_percent_of_the_mean_size": 0.1, "mean_absolute_difference_in_changes_between_members_as_percent_of_their_mean_size": 0.4}, "Hartree–Fock against r²SCAN": {"on_each_member's_sign": {"agree": 70, "disagree": 0}, "on_each_pair's_order": {"agree": 2315, "disagree": 0, "too_close_to_tell": 100}, "mean_difference": 0.00129, "mean_absolute_difference_as_percent_of_the_mean_size": 0.2, "mean_absolute_difference_in_changes_between_members_as_percent_of_their_mean_size": 0.5}}}]}